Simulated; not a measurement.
{"formula": "Cs3PbPu2O9", "space_group": "Cm", "property": "refractive index and optical absorption", "method": {"name": "r²SCAN by independent particles, moved to HSE06's gap, without excitons, local fields, phonons or spin–orbit coupling", "program": "dft", "known_error": "We have no test on magnets, and in our tests on 54 other crystals with direct gaps over 1.2 eV, it missed the refractive index measured below the gap by 3% on average."}, "notes": ["Spin–orbit coupling, which is left out, splits a partly filled f shell, and may change the gap and this spectrum markedly.", "The onsets share the error of HSE06's gap. We have no test on such magnets, and in our tests on four magnetic dioxides of actinides HSE06 missed the measured gap by 0.3 eV on average.", "Coordinates of k are in the reciprocal axes of the conventional cell.", "The remaining notes are on the crystal's structure and ground state.", "A partly filled 5f shell has several states in r²SCAN, and a calculation can end in one that is up to 0.1 eV per atom above the lowest, with another gap and another ranking of the magnetic orders. An order of the 5f electrons can distort a crystal far more here than it really does: in our tests it strained a cubic one by 3.5%.", "r²SCAN puts the filled 5f levels of plutonium too high and the empty ones too low, so the real gap may be much wider than r²SCAN's, as it was by 1.5 to 2 eV in our tests of three dioxides.", "With spin–orbit coupling a gap in r²SCAN is usually too narrow, so it needn't be nearer the real one than the gap without.", "r²SCAN can choose the wrong magnetic order, or give one to a crystal that really has none."], "caution": "Some of these results are doubtful; see the notes after them.", "structure": {"cell": {"a": 11.282, "b": 6.35, "c": 7.838, "beta": 90.68}, "sites": [["Cs", "2a", 0, 0, 0], ["Cs", "2a", 0.327, 0, 0.3075], ["Cs", "2a", 0.6558, 0, 0.6461], ["Pb", "2a", 0.6852, 0, 0.135], ["Pu", "2a", 0.3192, 0, 0.8088], ["Pu", "2a", 0.9811, 0, 0.5002], ["O", "2a", 0.1771, 0, 0.678], ["O", "2a", 0.4582, 0, 0.93], ["O", "2a", 0.8366, 0, 0.3286], ["O", "4b", 0.0548, 0.2065, 0.3688], ["O", "4b", 0.2537, 0.2387, 0.9638], ["O", "4b", 0.4095, 0.2783, 0.6397]], "relaxed_in": "r²SCAN", "starting_structure": "a calculated one from the Alexandria database"}, "values": {"refractive_index_at_long_wavelengths": 2.2, "electronic_permittivity": 4.85, "refractive_index_at_589_nm": 2.4, "refractive_index_at_589_nm_by_polarisation": {"at 6° from a": 2.33, "nearly perpendicular to the ab plane": 2.42, "along b": 2.45}, "birefringence_at_long_wavelengths": 0.068, "birefringence_at_589_nm": 0.12, "abbe_number": null, "onset_of_direct_absorption_at_1_per_μm_eV": 2.24, "onset_above_band_gap_eV": 0.15, "onset_of_direct_absorption_at_10_per_μm_eV": 2.82, "direct_absorption_at_589_nm_per_μm": 0, "efficiency_of_an_ideal_solar_cell_0.5_μm_thick_by_direct_absorption_percent": 13.1}, "ground_state": {"method": "r²SCAN", "program": "dft", "energy_above_hull_meV_per_atom": 47, "magnetic_order": "ferrimagnetic", "kind_of_order_is_decided_in_this_method": false}, "notes_on_the_results": {"notes": ["Every transition is moved up by 1.19 eV, which makes the least direct gap 2.15 eV, as in HSE06. The band gap in HSE06 is 2.09 eV, and without phonons nothing is absorbed between the two.", "The transition across r²SCAN's least direct gap, at a point near k = (0, 0.46, 0), is forbidden or nearly so: its Kane energy 2|p|²/m is under 0.01 eV. No transition at that point up to 3.0 eV higher has a mean Kane energy of 1 eV.", "Some polarisation reaches 1 per μm at 2.20 eV, and at 2.56 eV all of them do, a spread of 0.36 eV. The first polarisation lies along b and the last along b, 0° apart. In between, the strongest absorption falls back to 0.00 per μm, at 2.45 eV.", "Up to 9 eV, the mean ε₂, smoothed by 0.1 eV, has peaks of 3.8 at 3.4 eV, 3.6 at 3.8 eV, 3.0 at 5.1 eV and 4.2 at 6.7 eV.", "The mean index rises by 0.2850 from 656 to 486 nm, for an Abbe number of 4.9, which doesn't count, since the crystal absorbs at or near those wavelengths.", "Sunlight (AM1.5G) offers 12.7 mA/cm² above the band gap of 2.09 eV, of which a film 500 nm thick on a mirror, with no reflection at its front, absorbs 8.0 by direct transitions. With only the radiative loss of a perfect absorber with that gap, a film's efficiency would be 13.1%. That is as uncertain as the absorption near the edge.", "The shift exceeds the gap that it corrects, so the strength of the absorption near the edge is uncertain. Where that absorption is strong, the index is uncertain too, even at long wavelengths. In a magnet one shift for all transitions is crude, and those within an ion's own shell, which colour many such crystals, are missing. With Pb and Pu, spin–orbit coupling could lower the edge by anything from almost nothing to about 1.2 eV, and no value from this spectrum is corrected for that. If p, d or f levels of Pb and Pu form a band edge, spin–orbit coupling mixes them, which can brighten a weak or forbidden transition, though not one that parity forbids, and can shrink the spread between polarisations. r²SCAN misplaces the f levels of Pu, so the transitions from or to them are unreliable.", "The remaining notes are on the crystal's structure and ground state.", "The crystal's relaxation began in space group P-3m1 with 15 atoms in the primitive cell, and didn't keep that symmetry.", "The ground state's moments on plutonium are the spins alone, without the orbital moments that spin–orbit coupling brings. The real moments on plutonium, and their order, may be quite different, or they may vanish.", "The magnetic order is undecided, since the states that were compared may fill their orbitals differently."]}, "run_times": {"this_property": ["HSE06 single point with band energies, 2 runs (15 atoms, 36 k-points, bands at 6 k-points, spin-polarised): 6.2 to 14 min each on 16 vCPUs (Intel Xeon).", "PBEsol+U single point, 2 runs (15 atoms, 16 k-points, spin-polarised): 29 to 34 s each on 4 vCPUs (Intel Xeon).", "PBEsol+U search for the lowest filling of the orbitals (15 atoms, 16 k-points, spin-polarised, light settings): 70 s on 4 vCPUs (Intel Xeon).", "r²SCAN single point with independent-particle optics, 2 runs (15 atoms, 144 k-points, spin-polarised): 2.0 min (1 k-point for the optics, 45 empty bands) and 18 min (80 empty bands, k·p interpolation between the k-points) on 16 vCPUs (Intel Xeon).", "Together these used 11 vCPU-hours."]}}